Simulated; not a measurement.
{"formula": "Sc2AlCrS6", "space_group": "R3", "property": "band gap", "method": {"name": "HSE06, without phonons or spin–orbit coupling", "program": "dft", "known_error": "In our tests on 44 magnetic insulators of 3d metals, HSE06 missed the measured gap, mostly an edge of absorption, by 0.7 eV on average, and was usually too wide."}, "notes": ["The least direct gap is taken within one spin.", "HSE06's band edges were sought on its k-mesh, at points where the ground state's bands lie at or near their edges, and where its own levels pointed to a narrower gap. So a place that symmetry doesn't fix is usually taken from those bands, and is only rough.", "HSE06 can open a false gap in a magnetic chalcogenide, pnictide or intermetallic compound of V, Cr, Fe, Co or Ni that is really a metal, or make a real gap far too wide: in one of our tests three times the measured one.", "Coordinates of k are in the reciprocal axes of the conventional cell.", "The remaining notes are on the crystal's structure and ground state.", "r²SCAN can choose the wrong magnetic order, or give one to a crystal that really has none."], "structure": {"cell": {"a": 6.273, "c": 16.842}, "sites": [["Sc", "3a", 0, 0, 0], ["Sc", "3a", 0, 0, 0.4963], ["Al", "3a", 0, 0, 0.1947], ["Cr", "3a", 0, 0, 0.6901], ["S", "9b", 0.0364, 0.3476, 0.265], ["S", "9b", 0.0397, 0.6945, 0.7664]], "relaxed_in": "r²SCAN", "starting_structure": "a calculated one from the Alexandria database"}, "values": {"band_gap_eV": 1.98, "gap_type": "indirect", "valence_top_at": "Γ", "conduction_bottom_at": "near k = (0.14, 0.3, 1.21)", "least_direct_gap_eV": 2.52, "least_direct_gap_at": "zone-boundary point k = (0, 0.5, 1)"}, "ground_state": {"method": "r²SCAN", "program": "dft", "energy_above_hull_meV_per_atom": 94, "band_gap_eV": 1.4, "magnetic_order": "ferromagnetic"}, "notes_on_the_results": {"notes": ["Both edges belong to the majority spin."]}, "run_times": {"this_property": ["HSE06 single point with band energies (10 atoms, 50 k-points, bands at 3 k-points, spin-polarised): 33 s on 16 vCPUs (AMD EPYC)."]}}